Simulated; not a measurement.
{"formula": "MnGa4", "space_group": "Im-3m", "property": "dilute substitutional solute", "of": {"solute": "Pt"}, "method": {"name": "r²SCAN supercell, relaxed in a fixed cell and corrected for its strain", "program": "dft", "known_error": "In pure non-magnetic metals, plain r²SCAN missed 22 measured heats of solution by 0.13 eV on average and up to 0.5, 32 changes of volume by 0.6 Å³ and up to 3.8, with transition metals' the worst, and 18 bindings with a vacancy by 0.07 eV and up to 0.2, and all three heats at saturation were 0.3 to 0.7 eV too high; no compound was checked; no magnet was checked in this functional."}, "notes": ["One atom of Pt took the place of one of Ga or Mn in an antiferromagnetic supercell of 60 atoms that repeats every 9.6 Å, and the atoms were relaxed in the fixed cell. Each of two unlike sites was calculated.", "The remaining notes are on the crystal's structure and ground state.", "r²SCAN can give a metal moments that are too large, or that the real one lacks, and can choose the wrong order."], "structure": {"cell": {"a": 5.569}, "sites": [["Mn", "2a", 0, 0, 0], ["Ga", "8c", 0.25, 0.25, 0.25]], "relaxed_in": "r²SCAN", "starting_structure": "a calculated one from the Materials Project"}, "values": {"replaces": "Ga", "heat_of_solution_from_its_element_eV": -0.39, "chemical_potential_of_the_replaced_atom_for_that_heat_from_its_element_eV": -0.08, "heat_of_solution_at_saturation_eV": 1.35, "change_of_volume_Å3_per_solute_atom": 3.5}, "ground_state": {"method": "r²SCAN", "program": "dft", "energy_above_hull_meV_per_atom": 0, "magnetic_order": "antiferromagnetic"}, "notes_on_the_results": {"notes": ["Its heat of solution on Ga is −0.39 eV, counted from fcc Pt (space group Fm-3m), so dissolving it gives off heat. That is for the growth of the host that favours the solute most, with a chemical potential, counted from the element at 0 K, of −0.08 eV for Ga, in equilibrium with solid MnGa from the Materials Project. The heat would be −0.22 eV on Mn, in the growth that favours each. So those differences needn't be site preferences. The Pt prefers the site of Ga to that of Mn by 0.47 eV where the host is grown poorest in Ga, and the site of Ga to that of Mn by 0.09 eV where it is poorest in Mn. At saturation the heat on Ga is 1.35 eV, with chemical potentials, counted from the elements at 0 K, of −1.74 eV for Pt and −0.08 eV for Ga, in equilibrium with solid PtGa₂ from the Materials Project and solid MnGa from the Materials Project. The higher the heat at saturation, the less dissolves.", "With the Pt on Ga, relaxing moves the nearest atoms: 2 Mn by 0.11 Å outwards; 6 Ga by 0.18 Å inwards. The Pt stays on the site, and as nearest neighbours has 2 Mn at 2.52 Å and 6 Ga at 2.60 Å. By the cell's stress and the host's bulk modulus, each atom of Pt would swell the crystal by 3.5 Å³, or 20% of a mean atom's volume. The Pt has next to no moment.", "On Mn the Pt would change the volume by +13.4 Å³, and has 8 Ga at 2.49 Å.", "No site between the atoms was calculated. Each cell was relaxed again after the Pt had been pushed 0.3 Å off its place, so that no symmetry could hold it. That gained no more than 0.02 eV. A lower form may still have been missed. Zero-point motion and the entropy of vibrations are left out."]}, "run_times": {"this_property": ["Choice of a supercell: 3 s on 16 vCPUs (AMD EPYC).", "r²SCAN single point (10 atoms, 864 k-points, spin-polarised): 11 min on 4 vCPUs (Intel Xeon Platinum 8124M).", "r²SCAN single point, 8 runs (spin-polarised): from 38 s (60 atoms, 18 k-points) to 13 min (60 atoms, 144 k-points) on 16 vCPUs (AMD EPYC), summing to 25 min.", "r²SCAN relaxation in a fixed cell, 6 runs (60 atoms, 18 k-points, spin-polarised): from 52 s (4 steps) to 4.0 min (7 steps) on 16 vCPUs (AMD EPYC), summing to 14 min.", "Together these used 11 vCPU-hours.", "Its runs, timed or not, include those on the perfect crystal, but not any shared ones behind its elements' energies and its competing phases."]}}